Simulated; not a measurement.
{"formula": "CuGa3As2Se2", "space_group": "P-4m2", "property": "Seebeck coefficient against doping and temperature", "of": {"carriers": "holes"}, "method": {"name": "Boltzmann equation at a constant relaxation time, on HSE06's bands with spin–orbit coupling, as our own script fitted them to its levels and r²SCAN's", "program": "The DFT code and BoltzTraP2 26.3.1", "known_error": "In our tests on 16 doped crystals with gaps under 1 eV in r²SCAN, it missed 66 measured coefficients by 20 μV/K in the median, and nine in ten by under 70. Our checks add no k-points between the lines that a note describes, so a value can occasionally be off by several times what they show, above all where many bands cross near an edge, as in a supercell."}, "notes": ["Each mass is that of one parabolic band with as many holes and the same conductivity or Seebeck coefficient.", "The values without an axis are for grains of all orientations side by side.", "While one sign of carrier conducts, the coefficient depends on how the relaxation time changes with energy, and not on its length. The second set of values has scattering in proportion to the density of states, which in doped crystals missed measurements by more, nearly always falling short, and sometimes had the wrong sign.", "Doping only moves the Fermi level in the static crystal's bands, which is crude at 10²¹ per cm³. Phonon drag and polarons are left out, and whether the crystal can be so doped or so heated isn't calculated.", "The remaining notes are on the crystal's structure and ground state.", "r²SCAN puts Cu's and Ag's filled d levels too high, so such a compound's gap is typically 0.6 to 1.1 eV too narrow, and can close."], "caution": "Some of these results are doubtful; see the notes after them.", "structure": {"cell": {"a": 3.976, "c": 11.282}, "sites": [["Cu", "1a", 0, 0, 0], ["Ga", "1d", 0, 0, 0.5], ["Ga", "2f", 0.5, 0.5, 0.2484], ["As", "2g", 0, 0.5, 0.3737], ["Se", "2g", 0, 0.5, 0.8801]], "relaxed_in": "r²SCAN", "starting_structure": "a calculated one, made by putting other elements into a structure from the Materials Project or the Crystallography Open Database and relaxing it with the learned potential PET-OMat"}, "values": {"net_doping_per_cm3": [1e+18, 1e+19, 1e+20, 1e+21], "seebeck_coefficient_microvolt_per_K": {"300 K": [450, 269, 129, 38], "600 K": [589, 393, 213, 82], "900 K": [626, 464, 274, 120]}, "seebeck_coefficient_with_scattering_by_density_of_states_microvolt_per_K": {"300 K": [320, 147, 62, 2], "600 K": [467, 276, 119, 25], "900 K": [-22, 344, 174, 55]}, "seebeck_coefficient_by_axis_microvolt_per_K": {"a": {"300 K": [444, 265, 130, 46], "600 K": [593, 398, 219, 91], "900 K": [638, 472, 283, 128]}, "c": {"300 K": [468, 280, 124, 3], "600 K": [578, 381, 194, 42], "900 K": [587, 435, 243, 85]}}, "conductivity_over_relaxation_time_1e18_per_ohm_m_s": {"300 K": [0.053, 0.51, 4.6, 32], "600 K": [0.044, 0.44, 4.2, 30], "900 K": [0.039, 0.38, 3.7, 29]}, "conductivity_over_relaxation_time_by_axis_1e18_per_ohm_m_s": {"a": {"300 K": [0.06, 0.56, 5.0, 39], "600 K": [0.049, 0.49, 4.7, 37], "900 K": [0.045, 0.44, 4.2, 36]}, "c": {"300 K": [0.04, 0.4, 3.8, 18], "600 K": [0.034, 0.34, 3.2, 16], "900 K": [0.028, 0.26, 2.5, 15]}}, "undoped_seebeck_coefficient_microvolt_per_K": {"600 K": -561, "900 K": -382}, "undoped_seebeck_coefficient_with_scattering_by_density_of_states_microvolt_per_K": {"600 K": -763, "900 K": -497}, "undoped_seebeck_coefficient_by_axis_microvolt_per_K": {"a": {"600 K": -538, "900 K": -360}, "c": {"600 K": -612, "900 K": -432}}, "undoped_conductivity_over_relaxation_time_1e18_per_ohm_m_s": {"600 K": 0.00044, "900 K": 0.017}, "undoped_conductivity_over_relaxation_time_by_axis_1e18_per_ohm_m_s": {"a": {"600 K": 0.00046, "900 K": 0.018}, "c": {"600 K": 0.00042, "900 K": 0.016}}, "undoped_carriers_of_each_sign_per_cm3": {"600 K": 1400000000000000.0, "900 K": 6.2e+16}, "fermi_level_below_the_valence_band_top_eV": {"300 K": [-0.06, 0.01, 0.1, 0.29], "600 K": [-0.2, -0.08, 0.06, 0.28], "900 K": [-0.37, -0.19, 0.0, 0.26]}, "conductivity_mass_in_electron_masses": {"300 K": [0.53, 0.56, 0.61, 0.88], "600 K": [0.64, 0.64, 0.68, 0.93], "900 K": [0.74, 0.74, 0.77, 0.97]}, "seebeck_mass_in_electron_masses": {"300 K": [0.71, 0.79, 1.1, 1.3], "600 K": [1.0, 1.1, 1.2, 1.4], "900 K": [1.2, 1.2, 1.3, 1.5]}, "highest_power_factor_over_relaxation_time_1e10_W_per_m_K2_s": {"300 K": 8.1, "600 K": 23, "900 K": 42}, "doping_at_that_power_factor_per_cm3": {"300 K": 2e+20, "600 K": 4e+20, "900 K": 9e+20}, "seebeck_coefficient_at_that_power_factor_microvolt_per_K": {"300 K": 94, "600 K": 131, "900 K": 124}, "with_a_coefficient_of_at_least_100_microvolt_per_K": {"highest_power_factor_over_relaxation_time_1e10_W_per_m_K2_s": {"300 K": 8.1}, "doping_at_that_power_factor_per_cm3": {"300 K": 2e+20}, "seebeck_coefficient_at_that_power_factor_microvolt_per_K": {"300 K": 101}}, "gap_of_these_bands_eV": 0.91}, "ground_state": {"method": "r²SCAN", "program": "dft", "energy_above_hull_meV_per_atom": 9, "magnetic_order": "none"}, "notes_on_the_results": {"notes": ["The bands are r²SCAN's, corrected by a fit to HSE06's own levels at 39 k-points. Near the edges the fit misses a point that is left out of it by about 7 meV, on average.", "The bands have a gap of 0.91 eV, against a gap of 0.26 eV in r²SCAN with spin–orbit coupling. HSE06 was made self-consistent on a thin k-mesh, which can widen a narrow gap by about 0.05 eV.", "Within 0.3 eV of their top, the valence bands have maxima at Γ (one valley) and at Γ (one valley, 0.06 eV lower).", "The sums count the calculated bands' states within 1.2 eV of the band edges, with BoltzTraP2's limit on the Fermi function's argument (fd._FD_XMAX) set to 60. For the second set, our script finds the mean squared velocity at each energy in bins of 0.005 meV, on up to eight randomly shifted k-meshes.", "BoltzTraP2 interpolated the bands from 498 k-points that symmetry leaves distinct, and misses further points near the edges by about 1 meV. The crystal's lattice planes lie up to 11.3 Å apart, so each k-point near a band edge was put on a line of 16 across the zone, at right angles to those planes. As a check, the sums were repeated with lines of half as many, and with a Fourier series that is smoother from one line to the next, each time with other random shifts. That changes the given tables of Seebeck coefficients and conductivities by 1% or less, with a coefficient's size taken as at least 86 μV/K and at most 500.", "The undoped crystal's own electrons and holes change the coefficient by 10 μV/K or more up to 10¹⁸ per cm³ at 900 K, and the second set's often at heavier doping and lower temperature too. Those values hang on the gap, and on giving electrons and holes the same relaxation time.", "The undoped values hang on the gap, and the coefficient above all on the assumption that electrons and holes have the same relaxation time. At 600 and 900 K they hold only for a perfect crystal, since a real one's defects can outnumber so few carriers. At 300 K so few carriers cross the gap that they aren't given.", "The highest power factor is sought among the dopings of 10¹⁷ to 10²¹ per cm³ that give the coefficient the carriers' own sign, and leave the Fermi level within 0.5 eV of the gap. At 300 K its coefficient is under 100 μV/K in size, so the carriers' own conduction of heat would leave a poor thermoelectric."]}, "run_times": {"this_property": ["r²SCAN+SOC single point with band energies, 7 runs (8 atoms, 100 k-points): from 17 s (bands at 12 k-points) to 2.2 min (bands at 122 k-points) on 16 vCPUs, summing to 7.0 min.", "r²SCAN+SOC single point with band energies, 3 runs (8 atoms, 100 k-points): from 37 s (bands at 7 k-points) to 45 s (bands at 4 k-points) on 4 vCPUs (AMD EPYC), summing to 2.0 min.", "Gaussian-process model of a hybrid's correction to the bands, 3 runs: 1 to 2 s each on 4 vCPUs (AMD EPYC), summing to 4 s.", "HSE06+SOC single point with band energies, 2 runs (8 atoms, 18 k-points, light settings): 2.7 min (bands at 18 k-points) and 2.8 min (bands at 15 k-points) on 16 vCPUs (AMD EPYC).", "BoltzTraP2, band interpolation and Boltzmann transport, 3 runs (8 atoms, 10 bands): from 17 s (307 irreducible k-points) to 32 s (498 irreducible k-points) on 4 vCPUs (AMD EPYC), summing to 66 s.", "BoltzTraP2, band interpolation and search for valleys (8 atoms, 10 bands, 136 irreducible k-points): 10 s on 4 vCPUs (AMD EPYC).", "Together these used 3.6 vCPU-hours."]}}